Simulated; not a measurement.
{"formula": "CoO", "space_group": "Fm-3m", "property": "the electronic and static permittivities, Born charges and optical vibrations at Γ", "method": {"name": "the dielectric response, starting from the crystal as relaxed in PBE0", "program": "our DFT code", "run_in": "PBE0", "as_run": ["Our DFT code calculated the response to a field and the vibrations at Γ by perturbation theory in PBE0, for the relaxed crystal, in its magnetic order and averaged over that order's domains. The force constants come from a coarser k-mesh than usual, on which soft polar vibrations come out too soft."], "by_quantity": ["birefringence: PBE0, of the electrons alone, at long wavelengths; in size", "refractive index: PBE0, of the electrons alone, at long wavelengths"], "in_general": "Perturbation theory gives the electronic permittivity and, except in most magnets, the Born charges. Where it can't take the ground state's functional, another stands in. Harmonic vibrations give the ions' part. Against measurements, r²SCAN's electronic permittivity was typically 5% off (HSE06's 2%), at worst 31% high or 66% low, and the top frequency 3%. Across 120 crystals, r²SCAN's static permittivity was typically 4% off below 20, and 21% above. Our DFT code gives the electrons' response and force constants. A repeat uses VASP. Our own scripts take slopes where runs give only forces or Berry phases, impose symmetry and sum rules, find the modes, and apply Gonze and Lee's formulas."}, "caution": "Some of these results are doubtful; see the notes after them.", "values": {"electronic_permittivity": 4.87, "static_permittivity": 13.6, "refractive_index": 2.208, "birefringence": 0, "lowest_optical_vibration_at_Γ_in_cm⁻¹": 345, "highest_vibration_at_Γ_without_the_longitudinal_shift_in_cm⁻¹": 345, "highest_vibration_at_Γ_with_the_longitudinal_shift_in_cm⁻¹": 576}, "structure": {"cell": {"a": 4.25}, "sites": [["Co", "4a", 0, 0, 0], ["O", "4b", 0.5, 0.5, 0.5]], "relaxed_in": "PBE0", "starting_structure": "a measured one from the Crystallography Open Database"}, "notes_on_the_results": {"notes": ["Our DFT code calculated the response to a field and the vibrations at Γ by perturbation theory in PBE0, for the relaxed crystal, in its magnetic order and averaged over that order's domains. The force constants come from a coarser k-mesh than usual, on which soft polar vibrations come out too soft.", "Electronic permittivity ε∞, with the ions held: 4.87. Well below the gap and above the vibrations, the mean gives a refractive index of 2.208.", "Born charges in e, as means over directions: Co +2.26, O −2.26.", "Static permittivity, with the ions free and the cell held: 13.6. The ions' part comes from the vibration at 345 cm⁻¹, whose kinetic energy is 79% O and 21% Co.", "Optical vibrations at Γ, without the longitudinal shift, in cm⁻¹: 345* (×3). Those marked * are infrared-active. With the field that a long polar wave brings, the highest frequency in any direction is 576 cm⁻¹."]}, "run_times": {"this_calculation": ["Our DFT code, PBE0 DFPT Γ-point phonons with their ground state (4 atoms, 500 k-points, spin-polarised): 16 min on 16 vCPUs (Intel Xeon).", "Our DFT code, PBE0 single point (4 atoms, 196 k-points, spin-polarised): 51 s on 16 vCPUs (Intel Xeon).", "Our DFT code, PBE0 DFPT permittivity and Born charges with their ground state (4 atoms, 196 k-points, spin-polarised): 2.1 min on 16 vCPUs (Intel Xeon).", "Together these used 5.0 vCPU-hours."]}}